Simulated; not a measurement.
{"property": "hyperfine couplings of a paramagnetic defect, as ESR and ENDOR would see them", "host": "SiGe, ordered as zinc blende (the real alloy is random)", "formula": "SiGe", "defect": "Tc on a site of Si", "symbol": "Tc_Si", "charge": 1, "spin_S": "1", "method": "HSE06 in the plane-wave PAW program VASP 6.6.1 (a patched build), in a supercell at a fixed spin. The starting structure and the spin came from an earlier search over sites, shapes and spins, in r²SCAN and HSE06 in our DFT code.", "no_result": "Its calculation didn't finish. So it has no couplings here, which says nothing of the real defect's.", "run_times": ["an HSE06 relaxation and hyperfine couplings in VASP, with no result as it passed its time limit: 60,004 s on 32 vCPUs (AMD EPYC)."]}